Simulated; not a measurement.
{"step": "SiH3Cl* → SiH3* + Cl*", "covered_by": "CH3*, 12 in the cell, or 7.9 a nm²", "face": "TaSi₂(10-12)", "about": "Part of a network of reactions for the thermal atomic layer deposition of TaSi2 on itself. The slab was cut from the crystal at rev-vdW-DF2's lattice (a = 4.800, c = 6.586 Å), and is 7.6 Å thick, with its lowest 52% of atoms held and Si outermost. In rev-vdW-DF2 it had the lowest surface energy of 24 endings of 6 low-index faces that aren't polar, each in its smallest cell, at chemical potentials midway between those of the film's equilibria with its two neighbouring solids. In rev-vdW-DF2's tests of this slab with Cl, CO and an adatom, a finer k-mesh than the energies' moved an energy of adsorption by up to 0.009 eV (0.6%), a wider cell (where the site was the same) by 0.01 eV (0.7%), and more held layers by 0.06 eV (3.8%), where the percentages are of those energies' mean size.", "method": "Plane-wave PAW DFT in our DFT code. rev-vdW-DF2 made the structures and vibrations, from starts that learned potentials proposed, and r²SCAN+rVV10, optB88-vdW and RPBE are single points on those structures. optB88-vdW is close kin to rev-vdW-DF2, so their agreement shows little. RPBE has no dispersion, so it binds large fragments too weakly, to the slab and to each other. A star marks what is adsorbed. Energies are electronic, with no zero-point energy unless they say so. PET-MAD ran with D3 dispersion. The slab is Ta27Si60, with its lowest 45 atoms held, in a cell of 1.53 nm² by 25 Å, with a dipole correction. Its k-mesh is 2×2 shifted for structures and 3×3 shifted for energies, which are extrapolated from a Gaussian smearing of 0.2 eV. Each energy had a search for lower electronic states. rev-vdW-DF2's also tested for a magnet, and the other methods have spin only where it found one. In a bond or a structure the slab's atoms are marked (s) and the layer's (l), and z is from the slab's highest atom under the layer alone. Atoms count as bonded within 1.22 times the sum of their covalent radii plus 0.1 Å, and hollows of different stacking aren't told apart. Wavenumbers are with the slab held still, so by the reduced mass the stretch of a bond to one of its atoms is too low, by up to about half where that atom is much the lighter. The layer is held still too, so the stretch of a heavy atom's bond to one of its light atoms can be several times too low. The layer's copies are spectators, and whatever the equation names is added to them. Every structure has that same count, which stay whole on the slab but are arranged anew, and its energy is taken against the layer alone, as its own search arranged it, which needn't be the lowest way. What is added can squeeze the spectators into the rest of a small cell, which can cost more than on a wide face at this coverage. Only a metal atom that is added, bare or in a complex, may bond to spectators, and not if one of its ligands is their like. Any other bond to one counts as another species, and so as another step. Whether such a layer would form, or last at a process's temperature, isn't tested here. Each reactant and product is at its lowest found, in a cell of its own with the whole layer. But SiH3Cl* was sought by landing the free molecule, so a lower form may lie behind a barrier. A path may pass through such a form, and the values still count from the given one.", "the_layer_alone_in_rev-vdW-DF2": {"copies_by_their_bonds": {"C to 1 Si": 7, "C to 1 Si and 1 Ta; H to 1 Ta": 3, "C to 1 Ta": 2}, "it_rebuilds_the_face": "It moves atoms of the slab by up to about 1.1 Å."}, "search": "The learned potential PET-MAD began 18 scans and 40 guesses with the bonds half made, tried tops in 80 further arrangements of the spectators, and refined the lowest. Another search began from a low pose of SiH3Cl* that DFT had relaxed, and DFT also tried pulling that apart. DFT tried only the lowest few paths, and a lower one may exist. Moves between sites, of the spectators too, are taken to be faster than the step.", "known_errors": ["Against 15 barriers of small molecules on Ru, Rh, Ir and NiAl, derived from measurements (three are those of functionals that match molecular beams, one of them RPBE), the mean absolute error was 0.41 eV (46% of the mean size) in rev-vdW-DF2, 0.50 (55%) in r²SCAN+rVV10, 0.35 (39%) in optB88-vdW and 0.16 (18%) in RPBE. On average rev-vdW-DF2 put the 7 from the gas 0.56 eV (77%) too low, the 5 splittings on the surface 0.29 eV (31%) too low and the 3 recombinations 0.28 eV (22%) too high. In rev-vdW-DF2, 29 differences between them of over 0.2 eV (0.87 on average) were 58% off, and 86% had the right sign. So rev-vdW-DF2 missed our pass mark (0.2 eV and 25%, with differences under 50% off and 85% right in sign). RPBE met it. Trends between faces are barely tested. No measured case had a halogen, a precursor or a large ligand, or was on Mo or a silicide.", "That check is of clean faces. Among spectators only two values were checked, water's binding among O on Ru and CO's barrier to burning among O on Rh (with 0.44 of a layer, against the measured 0.5), and the mean absolute error was 0.18 eV (20% of the mean size) in rev-vdW-DF2, 0.33 (37%) in r²SCAN+rVV10, 0.18 (21%) in optB88-vdW and 0.27 (30%) in RPBE. These are too few for a pass.", "A lower arrangement may exist. A fragment that is no step's reactant has seldom had such a start.", "Of 161 random states and tops on covered faces, a search twice as long from another seed found one lower by over 0.1 eV for 29 (18%), by 1.12 eV at most, and only a higher one for 25. It found one for 1 of the 2 that had none.", "In 14 random cases with no spin in the narrower cells, VASP's r²SCAN+rVV10 gave the saddles' heights over their two ends within 0.008 eV of this program's on average (1.0% of their mean size), and 0.04 eV at worst."], "outcome": "The top is a saddle that was converged on DFT's forces, with a negative curvature along its mode. DFT relaxations from its two sides gave the structures before and after it. Those could stop at 0.05 eV/Å, so either may be a shelf and no true minimum.", "top_above_the_reactants_eV": {"covered": {"r²SCAN+rVV10": 1.15, "RPBE": 1.05}, "clean": {"rev-vdW-DF2": 0.25, "r²SCAN+rVV10": 0.27, "optB88-vdW": 0.3, "RPBE": 0.27}}, "top_above_the_free_molecule_eV": {"covered": {"r²SCAN+rVV10": 0.65, "optB88-vdW": 0.68, "RPBE": 1.94, "signs": "agree"}, "clean": {"rev-vdW-DF2": -0.71, "r²SCAN+rVV10": -0.76, "optB88-vdW": -0.5, "RPBE": 0.08}}, "top_above_the_products_eV": {"covered": {"r²SCAN+rVV10": 1.96, "optB88-vdW": 1.8, "RPBE": 1.65}, "clean": {"rev-vdW-DF2": 0.77, "r²SCAN+rVV10": 0.88, "optB88-vdW": 0.9, "RPBE": 0.68}}, "reaction_energy_eV": {"covered": {"rev-vdW-DF2": -0.75, "r²SCAN+rVV10": -0.81, "optB88-vdW": -0.88, "RPBE": -0.59, "range": "0.29 eV, 38% of their mean size (0.13 eV without RPBE)", "signs": "agree"}, "clean": {"rev-vdW-DF2": -0.52, "r²SCAN+rVV10": -0.61, "optB88-vdW": -0.6, "RPBE": -0.4}}, "rise_of_the_top_from_the_clean_face_eV": {"r²SCAN+rVV10": 1.42, "optB88-vdW": 1.18, "RPBE": 1.86, "signs": "agree"}, "rates": {"about": "By transition-state theory, at kT/h over the highest in free energy of the top and the two sides, with no tunnelling, diffusion or count of equivalent paths. Where two fragments meet, a constant is per site, and is to be multiplied by both coverages. The adsorbate's atoms vibrate harmonically on a rigid slab, with imaginary modes and those under 50 cm⁻¹ raised to that, which understates the entropy of what is loosely bound. They leave out the layer's own vibrations and the entropy of its arrangements.", "°C": [200, 300, 400], "forward": {"rev-vdW-DF2_zero_point_change_to_the_top_eV": -0.04, "rev-vdW-DF2_prefactor_over_the_top_at_300_°C_per_s": "3.0e+12", "log10_rate_constant_per_s": {"rev-vdW-DF2": [3.1, 4.7, 5.9], "r²SCAN+rVV10": [0.6, 2.7, 4.2], "optB88-vdW": [3.1, 4.7, 5.9], "RPBE": [1.7, 3.6, 4.9], "range": [2.5, 2.0, 1.7], "range_without_RPBE": [2.5, 2.0, 1.7]}}, "backward": {"rev-vdW-DF2_zero_point_change_to_the_top_eV": -0.04, "rev-vdW-DF2_prefactor_over_the_top_at_300_°C_per_s": "4.1e+12", "log10_rate_constant_per_s": {"rev-vdW-DF2": [-4.8, -1.7, 0.4], "r²SCAN+rVV10": [-7.9, -4.3, -1.7], "optB88-vdW": [-6.2, -2.9, -0.5], "RPBE": [-4.5, -1.5, 0.6], "range": [3.4, 2.8, 2.3], "range_without_RPBE": [3.1, 2.6, 2.1]}}, "from_the_gas": {"about": "Of an ideal gas that is trapped at every collision, and then either leaves or takes this step, on 15 sites a nm². It assumes a free way to where the path begins, which may be a ready hole in the layer, so the real chance may be orders of magnitude lower.", "collisions_per_site_and_s_at_10_Pa": [9900.0, 9000.0, 8300.0], "log10_chance_per_collision_if_the_way_in_is_free": {"rev-vdW-DF2": [-10.4, -9.3, -8.6], "r²SCAN+rVV10": [-11.7, -10.4, -9.5], "optB88-vdW": [-12.0, -10.7, -9.7], "RPBE": [-25.4, -21.7, -19.1], "range": [15.0, 12.4, 10.5], "range_without_RPBE": [1.6, 1.4, 1.1]}}}, "in_rev-vdW-DF2": {"apart": {"SiH3Cl*": "Si to 1 Si and 2 Ta; H to 1 Ta (×2)", "Cl*": "Cl to 1 Ta", "SiH3*": "Si to 1 Si and 2 Ta; H to 1 Ta"}, "along_the_path": {"before": {"eV_against_the_top_on_the_structures_mesh": -0.19, "parting_Si1–Cl5_Å": 2.17, "bonded": "Si to 1 Si and 2 Ta; H to 1 Ta (×2)"}, "top": {"eV_against_the_top_on_the_structures_mesh": 0.0, "parting_Si1–Cl5_Å": 2.79, "bonded": "Si to 3 Si and 2 Ta; H to 1 Ta (×2); Cl to 1 Si"}, "after": {"eV_against_the_top_on_the_structures_mesh": -0.1, "parting_Si1–Cl5_Å": 3.04, "bonded": "Si to 4 Si and 2 Ta; H to 1 Ta; H to 1 Si and 1 Ta; Cl to 1 Si"}}, "at_the_top": {"bonds_to_the_slab_Å": {"Si1–Ta(s)": [2.5, 2.54], "Si1–Si(s)": [2.69, 2.79, 2.87], "H2–Ta(s)": [1.87], "H3–Ta(s)": [1.84], "Cl5–Si(s)": [2.25]}, "own_bonds_Å": {"Si1–H2": 1.73, "Si1–H3": 1.89, "Si1–H4": 1.49}, "bader_charge_e": -1.1, "bader_charges_e": {"Si1": 1.14, "H3": -0.4, "H4": -0.61, "Cl5": -0.7}, "work_function_eV": {"the_layer_alone": 3.86, "with_it": 4.16}, "wavenumbers_cm-1": "63 105 161 228 254 339 477 598 659 672 746 1061 1593 1669 2166", "to_the_nearest_spectators_Å": ["H3–H(l) 2.37", "H2–C(l) 2.44", "Cl5–H(l) 2.66"], "structure_Å": "Si1 0.00 0.00 0.59; H2 0.04 1.72 0.42; H3 1.44 -1.21 0.77; H4 -0.48 -0.08 1.99; Cl5 2.13 1.11 2.02; Ta(s) 0.01 1.53 -1.44; Ta(s) 1.37 -1.28 -1.06; Si(s) -2.37 0.66 -0.50; Si(s) 2.45 1.05 -0.21; Si(s) -0.87 -2.64 -0.11; H(l) 2.59 -2.63 2.28; C(l) -0.28 3.99 1.26; H(l) 2.50 3.68 1.46"}}, "notes": ["Past the top further bonds part, to give SiH2* + Cl* + H*, so the path doesn't end at the equation's products.", "In RPBE the reactant lies above the free molecule at this structure, so barriers and rates from that state mean little there."], "doubts": ["Some of these results are doubtful; see the notes after them."], "notes_on_the_results": {"doubts": ["SiH3Cl*, with the layer, moves an atom of the slab by about 1.26 Å, so it doesn't simply lie on the face as that was cut.", "In rev-vdW-DF2 2 of 6 starts of SiH3Cl* didn't stay as they were. The lowest of those moved an atom of the surface by 1.8 Å, 0.17 eV below the given state, which may be short-lived.", "On PET-MAD 16 of 112 starts of SiH3Cl* broke up, so it may split where it reaches the slab, as most of those starts put it in a ready hole in the layer. Its state is only the lowest that stayed whole.", "On PET-MAD 7 of 40 starts of SiH3Cl* on the clean face broke up, so it may split as it lands. Its state is only the lowest that stayed whole.", "Cl*, with the layer, moves an atom of the slab by about 1.42 Å, so it doesn't simply lie on the face as that was cut.", "SiH3*, with the layer, moves an atom of the slab by about 1.74 Å, so it doesn't simply lie on the face as that was cut.", "On a rigid slab the saddle has no imaginary mode, so its lowest one is left out of the rates.", "The top, with the layer, moves an atom of the slab by about 1.23 Å, so it doesn't simply lie on the face as that was cut."]}, "run_times": ["a search for a fragment's layers with the learned potential PET-MAD (167 atoms): 6,184 s on 16 vCPUs (AMD EPYC).", "anneals by molecular dynamics, and relaxations with a learned potential, and not DFT (135 atoms): 141 s on one shared H100.", "relaxations with a learned potential, and not DFT (135 atoms): 2 s on one shared H100.", "rev-vdW-DF2 relaxation of a slab in our DFT code, 5 runs (135 atoms): 178 to 565 s each on 16 vCPUs (AMD EPYC, Intel Xeon).", "rev-vdW-DF2 single point on a slab in our DFT code, with a search for lower electronic states, 3 runs (135 to 140 atoms): 43 to 535 s each on 16 vCPUs (AMD EPYC, Intel Xeon).", "a search for a fragment's poses with the learned potential PET-MAD (92 atoms): 499 s on 16 vCPUs (AMD EPYC).", "a search for a step's saddles with the learned potential PET-MAD, 3 runs (92 to 140 atoms): 617 to 3,800 s each on 16 vCPUs (AMD EPYC, Intel Xeon).", "a search for a fragment's poses among spectators with the learned potential PET-MAD (140 atoms): 3,125 s on 16 vCPUs (Intel Xeon).", "rev-vdW-DF2 search for a saddle and its ends in our DFT code, with the learned potential PET-MAD choosing the steps, 3 runs (140 atoms): 1,073 to 2,368 s each on 16 vCPUs (Intel Xeon).", "r²SCAN+rVV10 single point on a slab in our DFT code, with a search for lower electronic states, 2 runs (135 to 140 atoms): 309 to 352 s each on 16 vCPUs (AMD EPYC, Intel Xeon).", "optB88-vdW single point on a slab in our DFT code, with a search for lower electronic states, 2 runs (135 to 140 atoms): 128 to 134 s each on 16 vCPUs (AMD EPYC, Intel Xeon).", "RPBE single point on a slab in our DFT code, with a search for lower electronic states, 2 runs (135 to 140 atoms): 123 to 227 s each on 16 vCPUs (AMD EPYC, Intel Xeon).", "rev-vdW-DF2 force constants of an adsorbate by finite differences in our DFT code (140 atoms): 990 s on 16 vCPUs (Intel Xeon)."]}